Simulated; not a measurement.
{"formula": "Ni12Al3Si", "space_group": "P4/mmm", "property": "magnetic moments under pressure", "method": {"name": "r²SCAN, from cells of slightly less and more volume with the shape and atoms relaxed, at 0 K", "program": "dft", "known_error": "In our tests of r²SCAN on three strongly magnetic metals, the net moment's fall with pressure was within 12% of the measured one in two of them, but three times too small in YFe₂, and in 29 crystals whose d ln m/d ln V was 1 or more, another meta-GGA found no magnetic order in half, and typically differed by a factor of two in the rest."}, "caution": "The crystal's structure or ground state is in some doubt; see the notes after the results.", "values": {"log_moment_slope_with_log_volume": 1.18, "hydrostatic_bulk_modulus_GPa": 210}, "structure": {"cell": {"a": 3.511, "c": 14.048}, "sites": [["Ni", "1a", 0, 0, 0], ["Ni", "1b", 0, 0, 0.5], ["Ni", "2g", 0, 0, 0.2532], ["Ni", "4i", 0, 0.5, 0.1261], ["Ni", "4i", 0, 0.5, 0.3797], ["Al", "1c", 0.5, 0.5, 0], ["Al", "2h", 0.5, 0.5, 0.2518], ["Si", "1d", 0.5, 0.5, 0.5]], "relaxed_in": "r²SCAN", "starting_structure": "a calculated one from the Alexandria database"}, "ground_state": {"method": "r²SCAN", "program": "dft", "energy_above_hull_meV_per_atom": 2, "magnetic_order": "ferromagnetic"}, "notes_on_the_results": {"notes": ["With 2% less and more volume (steps of 0.02 in ln V), and the shape and atoms relaxed, in the same magnetic order, the pressure changes by +4.40 and −4.01 GPa, which is a bulk modulus of 210 GPa. Each 1% of volume changes a by 0.33% and c by 0.34%.", "The integral of the spin density's size, which is 0.29 μB per atom, changes by −2.32% when squeezed and by +2.40% when stretched, so d ln m/d ln V is 1.18. The net moment changes by −0.046 and +0.049 μB per formula unit.", "The remaining notes are on the crystal's structure and ground state.", "DFT often gives a metal weak moments that the real one lacks, so this one's may not be real."]}, "run_times": {"this_property": ["r²SCAN relaxation in a fixed cell, 7 runs (16 atoms, 512 k-points, spin-polarised): from 15 s (1 step) to 63 s (3 steps) on 16 vCPUs, summing to 3.4 min."]}}